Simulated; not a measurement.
{"molecule": "ZrClBr3", "what": "The cross section and rate for the ionisation of tribromochlorozirconium by electrons, with its polarisability, in the gas", "formula": "Br3ClZr", "about": "Each species is calculated as one molecule in vacuum, in its lowest form found. Molecules are chosen to fill series, and some have never been made.", "series": ["The ions of MClBr3, in the gas", "The ions of ZrBr3X, in the gas", "The ions of ZrClX3, in the gas", "The ions of ZrCl₄₋ₙBrₙ, in the gas", "The ions of ZrClBrₙ, in the gas"], "method": {"structure": "The lowest form found of the neutral, a singlet, from starts that the learned potential OrbMol-v2 proposed. It was relaxed in ωB97X-D3(BJ), in PySCF.", "cross_section": "The binary-encounter-Bethe (BEB) model of Kim and Rudd (Phys. Rev. A 50, 3954), a formula with no fitted constant, on the binding and kinetic energies of Hartree–Fock orbitals from PySCF 2.15.1. Those are in def2-TZVP. The level with the largest share (94%) of the orbital that ωB97X-D3(BJ)'s ion lacks is moved to ωB97M-V's vertical ionisation energy, as is any that lies above that, and the others keep Hartree–Fock's energies, which are often too deep. The rates depend strongly on those levels, so they're rougher than the peak. It's the total over all the ions that a collision gives, but leaves out excitation followed by autoionisation. Orbitals of like energies are listed together. Atoms beyond Ne have that basis uncontracted, and SBKJC core potentials, after Huo and Kim (Chem. Phys. Lett. 319, 576). Ionisation from those cores is left out.", "on_G₀W₀'s_levels": "The same sum, on ωB97X-D3(BJ)'s orbitals in that basis, with their binding energies from PySCF's G₀W₀ (density-fitted, by analytic continuation), and with no level moved. Each estimates a band of the photoelectron spectrum, without spin–orbit coupling, though beyond about 20 eV a real band often breaks up into satellites. Levels that DFT puts deeper than 40 eV only keep DFT's energies, and are marked so. A level's make-up is Löwdin's, in the free atoms' orbitals.", "dipole_and_polarisability": "ωB97M-V without its VV10 term, in PySCF, with all electrons in x2c-TZVPPall and diffuse functions. The polarisability is the electronic part alone, from the dipole in small static fields."}, "checks_against_measurements": ["On 1 measured peak cross section of a transition metal's compound, BEB on Hartree–Fock's levels is off by 0.30 Å² (2.0%), but that is too few to judge. BEB on G₀W₀'s levels is off by 9.7%.", "The rates, and the cross sections away from the peak, aren't checked.", "On 23 measured first photoelectron bands of transition metals' compounds (mostly closed shells), G₀W₀ is off by a mean of 0.25 eV (2.6%) and at most 0.7 eV, which passes the limit of 5% that was set beforehand. Their deeper levels aren't checked.", "On 16 measured polarisabilities (of hydrides, halides, three metallocenes and OsO4), ωB97M-V is off by a mean of 0.31 Å³ (3.6%), which passes the limit of 6% that was set beforehand, as do its trends. It had no case like this one, so this counts as unchecked."], "vertical_ionisation_energy_eV": {"ωB97M-V": 10.91, "PBE0-D3(BJ)": 10.49, "r²SCAN-D4": 10.31, "B2GP-PLYP-D3(BJ)": 10.73, "CCSD(T)": 10.9}, "Hartree–Fock_orbitals_[binding_eV,kinetic_eV,electrons]": [[11.7, 18.5, 2, "moved to the ionisation energy"], [11.9, 18.8, 4], [12.7, 17.5, 6], [13.4, 21.9, 4], [13.8, 21.2, 6], [14.7, 25.5, 2], [28.3, 14.5, 6], [29.7, 16.0, 2], [44.4, 40.6, 6], [71.8, 27.8, 2]], "BEB_cross_section_Å²": {"12 eV": 0.176, "15 eV": 2.52, "20 eV": 7.35, "30 eV": 13.0, "50 eV": 17.0, "70 eV": 17.5, "100 eV": 16.7, "200 eV": 12.7, "500 eV": 7.25, "1000 eV": 4.34}, "its_peak": {"eV": 66, "Å²": 17.6}, "BEB_rate_coefficient_for_Maxwellian_electrons_m³_per_s": {"kT = 2 eV": {"value": 3.2e-16, "with_the_methods'_highest_and_lowest_ionisation_energies": [3.2e-16, 3.6e-16]}, "kT = 3 eV": {"value": 3.3e-15, "with_the_methods'_highest_and_lowest_ionisation_energies": [3.3e-15, 3.5e-15]}, "kT = 5 eV": {"value": 2.4e-14, "with_the_methods'_highest_and_lowest_ionisation_energies": [2.4e-14, 2.5e-14]}, "kT = 10 eV": {"value": 1.3e-13, "with_the_methods'_highest_and_lowest_ionisation_energies": [1.3e-13, 1.3e-13]}}, "on_G₀W₀'s_levels": {"G₀W₀_levels_[binding_eV,kinetic_eV,electrons,make-up]": [[11.1, 19.1, 6, "91% Br 4p"], [11.9, 18.2, 6, "84% Br 4p"], [12.4, 21.7, 4, "69% Br 4p"], [12.8, 20.4, 2, "81% Br 4p"], [12.8, 22.1, 4, "55% Cl 3p, 24% Br 4p"], [13.5, 25.7, 2, "79% Cl 3p"], [23.9, 14.8, 6, "89% Br 4s"], [24.8, 15.8, 2, "84% Cl 3s"], [38.8, 40.4, 6, "97% Zr 4p"], [63.1, 27.9, 2, "98% Zr 4s", "DFT's"]], "BEB_cross_section_Å²": {"12 eV": 0.396, "15 eV": 3.82, "20 eV": 9.11, "30 eV": 15.3, "50 eV": 19.6, "70 eV": 19.9, "100 eV": 18.8, "200 eV": 14.2, "500 eV": 8.01, "1000 eV": 4.77}, "its_peak": {"eV": 64, "Å²": 20.0}, "BEB_rate_coefficient_for_Maxwellian_electrons_m³_per_s": {"kT = 2 eV": 4.8e-16, "kT = 3 eV": 4.5e-15, "kT = 5 eV": 3.1e-14, "kT = 10 eV": 1.5e-13}, "agreement": "Its first level, at 10.99 eV, is within 1% of ωB97M-V's vertical ionisation energy without its spin–orbit shift. Its peak is 14% above that on Hartree–Fock's levels, and its rate at kT = 3 eV is 38% above theirs."}, "in_ωB97M-V": {"dipole_moment_D": 0.09, "mean_polarisability_Å³": 17.8}, "atoms_in_ωB97X-D3(BJ)_Å": "Zr 0.000 0.000 0.000; Cl 0.440 -2.109 -0.825; Br -2.404 0.210 0.441; Br 0.679 1.684 -1.652; Br 1.246 0.338 2.088", "run_times": ["ωB97X-D3(BJ) relaxations of a neutral species, with its vibrations, and its single points in four functionals and with spin–orbit coupling, and its ions at that structure, its Hartree–Fock orbitals and its dipole in small fields, in PySCF (5 atoms): 966 s on 8 vCPUs (Intel Xeon).", "ωB97X-D3(BJ) single points of a neutral and its cation, with the neutral's Hartree–Fock orbitals and G0W0 levels, in PySCF (5 atoms): 176 s on 8 vCPUs (AMD EPYC)."]}